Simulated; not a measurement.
{"formula": "Cu2CdSnTe4", "space_group": "I-42m", "property": "point defect", "of": {"defect": "Li on Cd's site"}, "method": {"name": "r²SCAN+rVV10 supercell at one k-point, searched from several starting structures in PBEsol, corrected for its size, and set against HSE06's band edges", "program": "VASP 6.6.1, with our DFT code for the band edges and the permittivity, and pydefect 0.10.1 for the correction", "known_error": "Twenty-four acceptors' levels were 0.26 eV from measured ones on average, and mostly too deep; formation energies were 0.5 eV off for Schottky and Frenkel pairs, nearly all in halides, and a like calculation of neutral oxygen vacancies was 0.8 eV off."}, "notes": ["Only the nearest neighbours are listed, so longer bonds may be left out.", "The remaining notes are on the crystal's structure and ground state.", "r²SCAN+rVV10 puts Cu's and Ag's filled d levels too high, so such a compound's gap is typically 0.6 to 1.1 eV too narrow, and can close.", "With spin–orbit coupling a gap in r²SCAN+rVV10 is usually too narrow, so it needn't be nearer the real one than the gap without."], "caution": "Some of these results are doubtful; see the notes after them.", "structure": {"cell": {"a": 6.218, "c": 12.299}, "sites": [["Cu", "4d", 0, 0.5, 0.25], ["Cd", "2a", 0, 0, 0], ["Sn", "2b", 0, 0, 0.5], ["Te", "8i", 0.2479, 0.2479, 0.358]], "relaxed_in": "r²SCAN+rVV10", "starting_structure": "a calculated one from the Materials Project"}, "values": {"host_band_gap_eV": 0.71, "stable_charges": [0, -1], "transition_levels": [{"charges": "0/-1", "above_valence_band_eV": 0.04, "below_conduction_band_eV": 0.67, "kind": "shallow acceptor"}], "formation_energy_with_fermi_level_at_valence_band_top_eV": {"0": 0.41, "-1": 0.45}, "formation_energy_with_fermi_level_in_mid_gap_eV": 0.1, "growth_for_these_energies": {"favours_the_defect": "most", "chemical_potentials_from_elements_at_0_K_eV": {"Li": -1.73, "Cd": -0.96}, "in_equilibrium_with": ["the phases into which the crystal would decompose, in its place", "solid CdTe from the Materials Project", "solid Cu₅Sn₂Te₇ from the Materials Project", "solid Li₂Te from the Materials Project", "solid Sn₄Te₅ (structure by analogy)"]}}, "ground_state": {"method": "r²SCAN+rVV10", "program": "our DFT code", "energy_above_hull_meV_per_atom": 12, "magnetic_order": "none"}, "notes_on_the_results": {"notes": ["Charges from +1 to −1 were calculated, in a supercell of 48 atoms whose images lie 11.6 Å apart. There, at one mean-value k-point, away from Γ, VASP relaxed six defect structures with PBEsol, and then, with r²SCAN+rVV10, the best at each charge that the defect held. A relaxation stops, often at its first step in the second functional, once it is predicted to gain under 4 meV more in the first or 8 meV in the second, and that gain is counted. One that runs out of steps may have up to 50 meV left. The size correction (after Kumagai and Oba) uses a static permittivity of 12.9 to 13.7 by axis, from our DFT code's perturbation theory with r²SCAN. That functional gives this crystal a direct gap of only 0.21 eV, so the permittivity is a rough one, from a coarse k-mesh that avoids the points of high symmetry.", "Aligned by the mean electrostatic potential, HSE06's valence-band top lies 0.39 eV below r²SCAN+rVV10's, and its conduction-band bottom 0.12 eV above r²SCAN+rVV10's, whose gap is 0.19 eV with the supercell's settings. Spin–orbit coupling is left out, and may narrow that gap by up to a few tenths of an eV. Unless it is said below, a deep level stays put while those edges move, so its depth changes by that edge's shift.", "The level (0/−1) is shallow: no deeper state of its hole was found by a search that began in PBEsol, and a hydrogen-like model with a calculated band mass of 0.45 free-electron masses binds it by roughly 0.036 eV.", "At a charge of −1, it has 4 Te at 2.75 Å, where Cd had 4 Te at 2.82 Å.", "These energies put the crystal 12 meV per atom above its competing phases of other formulas, which is within the functional's error, so it is taken as level with them, which narrows the chemical potentials' range or fixes them.", "With the Fermi level less than 0.26 eV below the conduction-band bottom its energy is below zero, so it would form until it had pushed the Fermi level back."]}, "run_times": {"this_property": ["Our DFT code, r²SCAN single point, 2 runs (8 atoms): 9 s (36 k-points) and 13 s (144 k-points) on 4 vCPUs (AMD EPYC).", "Our DFT code, r²SCAN single point with band energies, 4 runs (8 atoms): from 9 s (5×5×5 k-mesh, bands at 3 k-points) to 23 s (5×5×5 k-mesh, bands at 61 k-points) on 4 vCPUs (AMD EPYC), summing to 54 s.", "Our DFT code, HSE06 single point with band energies, 2 runs (8 atoms, 75 k-points): 79 s (bands at 2 k-points) and 1.8 min (bands at 3 k-points) on 16 vCPUs (AMD EPYC).", "Our DFT code, HSE06 single point (8 atoms, 75 k-points): 40 s on 16 vCPUs (AMD EPYC).", "Our DFT code, r²SCAN DFPT permittivity and Born charges with their ground state (8 atoms, 32 k-points): 8.8 min on 4 vCPUs (AMD EPYC).", "Our DFT code, r²SCAN DFPT Γ-point phonons with their ground state (8 atoms, 32 k-points): 29 min on 4 vCPUs (AMD EPYC).", "pydefect, finite-size charge corrections, 5 runs: 2 to 3 s each on 4 vCPUs (AMD EPYC), summing to 14 s.", "Its runs, timed or not, include those on the perfect crystal, and any on an element, but not those behind its hull of competing phases."]}}